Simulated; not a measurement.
{"formula": "CrTe5", "space_group": "P2/m", "property": "magnetic moments under pressure", "method": {"name": "r²SCAN+rVV10, from cells of slightly less and more volume with the shape and atoms relaxed, at 0 K", "program": "dft", "known_error": "In our tests of r²SCAN on three strongly magnetic metals, the net moment's fall with pressure was within 12% of the measured one in two of them, but three times too small in YFe₂, and in 29 crystals whose d ln m/d ln V was 1 or more, another meta-GGA found no magnetic order in half, and typically differed by a factor of two in the rest."}, "notes": ["Its molecules, chains or layers are only weakly bound to one another, so the modulus, and any slope per GPa, is rough.", "The values leave out spin–orbit coupling.", "The remaining notes are on the crystal's structure and ground state.", "r²SCAN+rVV10 can give a metal moments that are too large, or that the real one lacks, and can choose the wrong order."], "caution": "The crystal's structure or ground state is in some doubt; see the notes after the results.", "values": {"log_moment_slope_with_log_volume": 0.54, "hydrostatic_bulk_modulus_GPa": 38.1}, "structure": {"cell": {"a": 5.878, "b": 4.054, "c": 7.363, "beta": 93.38}, "sites": [["Cr", "1a", 0, 0, 0], ["Te", "1f", 0, 0.5, 0.5], ["Te", "2m", 0.2769, 0, 0.3084], ["Te", "2n", 0.2667, 0.5, 0.8703]], "relaxed_in": "r²SCAN+rVV10", "starting_structure": "a calculated one from the Alexandria database"}, "ground_state": {"method": "r²SCAN+rVV10", "program": "dft", "energy_above_hull_meV_per_atom": 50, "magnetic_order": "antiferromagnetic"}, "notes_on_the_results": {"notes": ["With 2% less and more volume (steps of 0.02 in ln V), and the shape and atoms relaxed, in the same magnetic order, the pressure changes by +0.84 and −0.69 GPa, which is a bulk modulus of 38.1 GPa. Each 1% of volume changes a by 0.80%, b by 0.24% and c by −0.04%, and the angles too.", "The integral of the spin density's size, which is 0.72 μB per atom, changes by −1.08% when squeezed and by +1.07% when stretched, so d ln m/d ln V is 0.54.", "The remaining notes are on the crystal's structure and ground state.", "In its magnetic order, a distortion shifts atoms by up to 0.01 Å, which is averaged out in the structure that is given."]}, "run_times": {"this_property": ["r²SCAN+rVV10 relaxation in a fixed cell, 9 runs (24 atoms, 144 k-points, spin-polarised): from 83 s (3 steps) to 5.4 min (5 steps) on 16 vCPUs, summing to 28 min."]}}